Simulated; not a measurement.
{"property": "adsorption energy", "adsorbate": "AlCl3", "adsorbate_name": "aluminium trichloride", "adsorbate_formula": "AlCl3", "surface": "TiN(111), with a full layer of O in the places of the next N, and H on one O in three", "series": ["Adsorption of the methylaluminium chlorides on TiN(111), with a full layer of O in the places of the next N, and H on one O in three, changing the number of Cl", "Adsorption of compounds of Al on TiN(111), with a full layer of O in the places of the next N, and H on one O in three, changing the ligands", "Adsorption of AlCl3 on the metals, nitrides and oxides that meet in selective deposition, changing the surface", "Adsorption of AlCl3 on TiN(111), changing how the surface is ended"], "definition": "The energy of the slab with one adsorbate, less those of the relaxed clean slab and the free adsorbate, so that a negative one means binding. It has no zero-point, thermal or spin–orbit term.", "method": "Plane-wave PAW DFT in our DFT code, with a dipole correction and Gaussian smearing of 0.2 eV, extrapolated to none. r²SCAN+rVV10 relaxed the slabs at a cutoff of 570 eV with a shifted 2×2 mesh, and their energies are single points with a shifted 3×3 mesh. rev-vdW-DF2 and vdW-DF2 each relaxed the lowest structure and its references again, with no search of its own (so a looser form may be lower in it) and with the slab scaled to its own lattice, at 510 eV (570 for vdW-DF2). VASP 6.6.1 repeated the main single points at 600 eV, from two starts of the spins and with a free moment. In at least one of VASP's single points the second start didn't finish, so the first was taken. The free adsorbate is in a box, at Γ with 0.01 eV of smearing. Our DFT code's cutoffs are the middle of a smooth edge, and its single points have its search for lower electronic states. The slab's runs have no spin.", "slab": "The slab was cut from the bulk crystal, with 7 atomic layers, of which 4 are Ti. The lowest 3 are held at the bulk's places. A held layer of O covers its back. Its cell has 48 Ti, 36 N, 24 O and 4 H, and one adsorbate on one side, which is 1.08 per nm².", "search": "The learned potential PET-MAD with D3 and another learned potential proposed poses from 208 starts and 48 further moves. DFT took a few steps in 8 trials, and went on to relax 2. The search was for the whole molecule, and didn't look for its reactions, whose products may lie much lower. Starts were put in contact, so a barrier may lie between the gas and a structure here.", "known_errors": "This sort of face wasn't checked against measurements. On others r²SCAN+rVV10 mostly bound small adsorbates too strongly, with mean errors of 23% for atoms, radicals and CO on bare metals, 31% for other molecules there and 41% on bare conducting compounds. Against the RPA on its own structures, on Cu, Ru, Mo and TiN, r²SCAN+rVV10 bound molecules more strongly by 0.42 eV on average (44%, in 38 cases), and atoms and radicals by 0.45 eV (12%, in 17). rev-vdW-DF2 did so by 21% and 13%. In 70 random cases, two searches that were at least as thorough as this one differed by over 0.05 eV in five (by up to 1.2 eV, or about 50%), and in a sixth only one of them found a minimum with the molecule whole. So a lower structure is missed in a few per cent or more. In 25 cases, 1.3 to 2 times the area moved the energy by 0.02 eV on average (1%), and 0.19 at most. On ten metallic faces two more held layers moved CO's and O's energies by 0.06 eV on average (2%), and by 0.13 at most.", "notes": ["The full, ordered layer is an idealised ending.", "The energies count from a single molecule, but its vapour can be largely dimers or larger clusters, from which it would bind less strongly."], "adsorption_energy_eV": {"r²SCAN+rVV10": -2.54, "rev-vdW-DF2": -2.32, "vdW-DF2": -2.06, "r²SCAN+rVV10 in VASP": -2.57}, "agreement": "The 3 functionals agree on the sign. They span 0.48 eV, or 19% of r²SCAN+rVV10's value.", "the_same_from_half_of_Al2Cl6_eV": {"r²SCAN+rVV10": -1.82, "rev-vdW-DF2": -1.69, "vdW-DF2": -1.57, "r²SCAN+rVV10 in VASP": -1.85}, "log10_of_the_desorption_rate_per_s": {"about": "Only an estimate, which takes the binding energy for the barrier. Its prefactor of 1e16 per second is assumed, and could be off by two or three powers of ten. Each 0.1 eV of error in the energy is about another, and r²SCAN+rVV10 mostly binds too strongly, so the true rate is probably higher, and may lie outside the range. A reaction may come first.", "150 °C": {"r²SCAN+rVV10": -14, "range_over_the_functionals": [-14, -9]}, "300 °C": {"r²SCAN+rVV10": -6, "range_over_the_functionals": [-6, -2]}}, "in_r²SCAN+rVV10": {"geometry": {"about": "A bond here is a distance within 0.4 Å of the sum of two covalent radii, or 0.3 Å with H.", "binding": "Its Al is bonded to 1 O of the surface. It accepts 3 hydrogen bonds.", "bonds_to_the_surface": {"adsorbate Al (which had bonds to 3 Cl) to surface O (which had bonds to 3 Ti)": {"ang": [1.81], "bond_index_ICOBI": [0.56]}}, "hydrogen_bonds_ang": [{"surface O–H···Cl": 1.99}, {"surface O–H···Cl": 1.99}, {"surface O–H···Cl": 1.99}], "height_of_its_lowest_Al_over_the_outermost_O_ang": 1.98, "its_most_changed_bonds_free_and_adsorbed_ang": {"Al–Cl": [[2.066, 2.151], [2.066, 2.15], [2.066, 2.15]]}, "angles_free_and_adsorbed_deg": {"at its bonded Al": [[120.0, 120.0, 120.0], [107.3, 107.3, 107.4]]}, "largest_move_in_the_slab_but_for_H_ang": {"O": 0.21}, "shortest_distance_to_its_periodic_images_ang": 6.92}, "parts_of_the_energy_eV": {"straining_the_slab": 0.57, "straining_the_adsorbate": 1.12, "joining_the_two_in_those_shapes": -4.23}, "rVV10's_term_within_the_whole_eV": -0.41, "bader_charges_e": {"net_on_the_adsorbate's_atoms": 0.13, "at_its_closest_bonds_before_and_after": {"adsorbate Al (which had bonds to 3 Cl)": [2.44, 2.5], "surface O (which had bonds to 3 Ti)": [-1.23, -1.5]}}, "dipole_of_the_free_adsorbate_debye": 0.0, "work_function_clean_and_covered_eV": [3.53, 5.25], "vibrations": {"about": "Harmonic and unscaled. The slab is fixed but for atoms bonded to the adsorbate (unless 6.5 or more times as heavy as their partner), so some modes are partly the slab's. The zero-point change is with all of it fixed. The adsorbed list has only modes with over 12% of their kinetic energy on the adsorbate, so it may lack the Al–O stretching against the surface, in which mostly the slab's lighter atom moves. Modes against the surface are rough, and those under 100 cm⁻¹ aren't listed.", "free_per_cm": [626, 624, 385, 200, 146, 145], "adsorbed_per_cm": [673, 498, 497, 431, 255, 170, 165, 165, 153, 153], "change_of_zero_point_energy_on_adsorption_eV": 0.04}, "structure": {"about": "In Å, from the slab's nearest atom, with z along the outward normal.", "cell_ang": [[10.347, 0.0, 0.0], [-5.174, 8.961, 0.0], [0.0, 0.0, 31.0]], "adsorbate": ["Al 0.00 0.00 1.81", "Cl 1.60 -1.20 2.59", "Cl -1.84 -0.80 2.60", "Cl 0.23 1.99 2.60"], "nearest_atoms_of_the_slab": ["O 0.00 0.00 0.00", "H 0.03 2.89 0.84", "H 2.48 -1.48 0.83", "H -2.52 -1.42 0.84", "O -2.60 -1.51 -0.15", "O 2.60 -1.50 -0.15", "O 0.00 3.00 -0.15", "Ti -1.71 0.05 -1.25", "Ti 0.81 -1.51 -1.26", "Ti 0.91 1.46 -1.25", "O -2.58 1.49 -0.22", "O -0.01 -2.98 -0.22", "O 2.58 1.48 -0.22"]}}, "as_the_other_functionals_relaxed_it": {"rev-vdW-DF2": {"lattice_longer_by_percent": 0.1, "bond_from_its_Al_to_O_ang": 1.82}, "vdW-DF2": {"lattice_longer_by_percent": 2.5, "bond_from_its_Al_to_O_ang": 1.85}}, "orbital_levels_from_the_vacuum_eV": {"about": "An empty level within 1.2 eV of the vacuum is left out.", "r²SCAN+rVV10": {"free_adsorbate": {"highest_filled": -8.32, "lowest_empty": -1.8}}}, "runs_below": "They are those on the slab with its adsorbate, and any that ran out of memory. The references' had like inputs, and are left out with their warnings. The first steps were stopped after six on purpose, which our DFT code can call a failure.", "run_times": ["relaxations with a learned potential, and not DFT (116 atoms): 21 s on one shared H100.", "search for poses with the learned potential PET-MAD-S 1.6.0 and D3 (116 atoms): 1,078 s on 16 vCPUs (AMD EPYC).", "r²SCAN+rVV10 first steps from several poses in our DFT code, 2 runs (116 atoms): 740 to 899 s each on 8 vCPUs (AMD EPYC).", "r²SCAN+rVV10 forces at displaced structures, for vibrations, in our DFT code (116 atoms): 3,445 s on 8 vCPUs (AMD EPYC).", "run in our DFT code that needed more memory, 2 runs: 444 to 600 s each on 8 vCPUs (AMD EPYC).", "r²SCAN+rVV10 single point in our DFT code (116 atoms): 541 s on 16 vCPUs (AMD EPYC).", "r²SCAN+rVV10 single point in our DFT code (116 atoms): 613 s on 8 vCPUs (AMD EPYC).", "rev-vdW-DF2 relaxation in our DFT code (116 atoms): 249 s on 8 vCPUs (AMD EPYC).", "rev-vdW-DF2 single point in our DFT code (116 atoms): 167 s on 8 vCPUs (AMD EPYC).", "vdW-DF2 relaxation in our DFT code (116 atoms): 289 s on 8 vCPUs (AMD EPYC).", "vdW-DF2 single point in our DFT code (116 atoms): 60 s on 16 vCPUs (AMD EPYC)."]}